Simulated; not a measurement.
{"formula": "C12H8CoCuN8O4", "space_group": "C2/c", "property": "effective masses", "method": {"name": "r²SCAN+rVV10 without spin–orbit coupling or phonons, as the bare bands' conductivity masses, averaged over each edge's carriers at 300 K", "program": "The DFT code and BoltzTraP2 26.3.1"}, "notes": ["A carrier's mass is the harmonic mean over directions.", "The distance to the next band is the least at one k-point, among the states within 0.1 eV of the edge.", "A density-of-states mass is that of one band with both spins which would hold as many carriers.", "The moments are held in their order, which a real crystal may have lost at 300 K. Another order, even of nearly the same energy, can halve or double a heavy mass.", "Values are capped at 50 mₑ. A heavier mass is only rough, and the interpolation's noise can make it far too light.", "Coordinates of k are in the reciprocal axes of the conventional cell.", "The remaining notes are on the crystal's structure and ground state.", "r²SCAN makes azides too stable beside N₂. So an azide can seem stable though the real one would release energy by giving off N₂.", "Without a U, the gap in r²SCAN+rVV10 of a compound with moments on an open d shell can be several times too narrow.", "r²SCAN+rVV10 can choose the wrong magnetic order, or give one to a crystal that really has none."], "caution": "Some of these results are doubtful; see the notes after them.", "structure": {"cell": {"a": 12.612, "b": 13.491, "c": 10.358, "beta": 105.87}, "sites": [["Cu", "4a", 0, 0, 0], ["Co", "4e", 0, 0.145, 0.25], ["C", "8f", 0.1337, 0.3419, 0.3055], ["C", "8f", 0.1383, 0.0429, 0.8176], ["C", "8f", 0.1928, 0.2267, 0.1766], ["C", "8f", 0.2114, 0.4103, 0.2904], ["C", "8f", 0.2194, 0.1149, 0.7886], ["C", "8f", 0.2272, 0.2096, 0.8428], ["O", "8f", 0.1045, 0.0639, 0.9187], ["O", "8f", 0.1112, 0.0303, 0.2409], ["N", "8f", 0.0289, 0.2745, 0.5851], ["N", "8f", 0.0374, 0.2054, 0.5245], ["N", "8f", 0.0468, 0.134, 0.4577], ["N", "8f", 0.1222, 0.2521, 0.2471], ["H", "8f", 0.0775, 0.3592, 0.3649], ["H", "8f", 0.171, 0.2334, 0.8989], ["H", "8f", 0.1827, 0.1533, 0.1329], ["H", "8f", 0.217, 0.4824, 0.3376]], "relaxed_in": "r²SCAN+rVV10", "starting_structure": "a measured one from the Crystallography Open Database"}, "values": {"electron_mass_mₑ": 24, "electron_masses_by_direction_mₑ": {"at 7° from c": 9.7, "along b": "over 50", "at 7° from the normal to the bc plane": "over 50"}, "electron_density_of_states_mass_mₑ": 6.9, "effective_density_of_conduction_states_at_300_K_per_cm3": 4.6e+20, "conduction_bottom_at": "Γ", "distance_to_the_next_conduction_band_of_its_spin_eV": 0.0, "distance_to_the_conduction_bottom_of_the_other_spin_eV": 0.96, "hole_mass_mₑ": 30, "hole_masses_by_direction_mₑ": {"along b": 22, "at 7° from a": 24, "at 7° from the normal to the ab plane": "over 50"}, "hole_density_of_states_mass_mₑ": 13, "effective_density_of_valence_states_at_300_K_per_cm3": 1.2e+21, "valence_top_at": "zone-boundary point k = (0.5, 0.5, −0.5)", "distance_to_the_next_valence_band_of_its_spin_eV": 0.0, "distance_to_the_valence_top_of_the_other_spin_eV": 0.17}, "ground_state": {"method": "r²SCAN+rVV10", "program": "dft", "energy_above_hull_meV_per_atom": 301, "magnetic_order": "ferromagnetic", "kind_of_order_is_decided_in_this_method": false}, "notes_on_the_results": {"notes": ["Electrons, whose edge lies at Γ: 9.70 mₑ at 7° from c, 85 along b and 96 at 7° from the normal to the bc plane, with a harmonic mean of 23.9. Their density-of-states mass, that of one band with both spins which would hold as many carriers as all their valleys do, is 6.94 mₑ. At the edge's own wavevector, the next band of its spin lies 0.12 eV higher. Among the states within 0.1 eV of the edge, that vertical distance falls to zero. The other spin's edge lies about 0.96 eV higher.", "Holes, whose edge lies at the zone-boundary point k = (0.5, 0.5, −0.5): 22.4 mₑ along b, 24.1 at 7° from a and 68 at 7° from the normal to the ab plane, with a harmonic mean of 29.7. Their density-of-states mass, that of one band with both spins which would hold as many carriers as all their valleys do, is 12.9 mₑ. At the edge's own wavevector, the next band of its spin lies 0.04 eV lower. Among the states within 0.1 eV of the edge, that vertical distance falls to zero. The other spin's edge lies about 0.17 eV lower.", "HSE06 puts the valence top near k = (0.67, 0, −0.33), so the holes' masses may differ from these.", "The gap of these bands, 0.98 eV, is well under HSE06's, 2.98, but HSE06 can overstate the gaps of such compounds, so either may be the nearer.", "The remaining notes are on the crystal's structure and ground state.", "The magnetic order is undecided, since the lowest states are too close to rank with confidence."], "on_the_method": {"known_error": "We have no test on magnets or on bands as narrow as its electrons' and holes', whose masses depend strongly on the functional, and whose real carriers often hop as small polarons."}}, "run_times": {"this_property": ["r²SCAN+rVV10 single point with band energies, 6 runs (68 atoms, 45 k-points, spin-polarised): from 47 s (bands at 8 k-points) to 5.2 min (bands at 320 k-points) on 16 vCPUs (AMD EPYC), summing to 15 min.", "BoltzTraP2, band interpolation and Boltzmann transport (68 atoms, 11 bands, 148 irreducible k-points): 3 s on 4 vCPUs (AMD EPYC).", "Together these used 4.0 vCPU-hours."]}}